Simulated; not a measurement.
{"formula": "Cu6Zn8Si", "space_group": "R-3", "property": "plasma frequency and Fermi velocity", "method": {"name": "r²SCAN", "program": "The DFT code and BoltzTraP2 26.3.1", "known_error": "In our tests on 28 metals, its plasma frequencies missed the measured ones by 13% in the median and were mostly too high, most of all in the magnets Fe and FeSn, at 1.7 and 2.6 times the measured."}, "notes": ["BoltzTraP2 interpolated the bands from 1342 irreducible k-points. The sums over the Fermi surface are at 300 K, without spin–orbit coupling. The plasma frequency is Drude's, unscreened. All electrons are taken to have one mean free path λ, which isn't calculated. Correlations that make electrons heavier are left out."], "values": {"plasma_frequency_eV": 5.79, "rms_fermi_velocity_1e5_m_per_s": 8.6, "resistivity_times_mean_free_path_1e-16_ohm_m2": 13.7, "lowest_plasma_frequency_eV": 4.95, "highest_plasma_frequency_eV": 6.17, "resistivity_times_mean_free_path_along_best_axis_1e-16_ohm_m2": 12.6, "resistivity_times_mean_free_path_along_worst_axis_1e-16_ohm_m2": 16.5}, "structure": {"cell": {"a": 6.968, "c": 14.961}, "sites": [["Cu", "18f", 0.0012, 0.3265, 0.0453], ["Zn", "6c", 0, 0, 0.3309], ["Zn", "18f", 0.0019, 0.3426, 0.8775], ["Si", "3a", 0, 0, 0]], "relaxed_in": "r²SCAN", "starting_structure": "a calculated one from the Alexandria database"}, "ground_state": {"method": "r²SCAN", "program": "dft", "energy_above_hull_meV_per_atom": 70, "magnetic_order": "none"}, "notes_on_the_results": {"notes": ["The plasma frequency is 6.17 eV in the ab plane and 4.95 along c, with a root mean square of 5.79. On their own k-mesh, these sums have 0.24 states per eV and atom at the Fermi level.", "The resistivity times λ is 12.6 × 10⁻¹⁶ Ω m² in the ab plane and 16.5 along c, with a harmonic mean of 13.7."]}, "run_times": {"this_property": ["r²SCAN single point with band energies, 8 runs (15 atoms, 6×6×6 k-mesh): from 10 s (bands at 172 k-points) to 45 s (bands at 568 k-points) on 16 vCPUs, summing to 3.7 min.", "BoltzTraP2, band interpolation and Boltzmann transport, 4 runs (15 atoms): from 9 s (5 bands, 86 irreducible k-points) to 16 s (6 bands, 1,342 irreducible k-points) on 4 vCPUs (AMD EPYC), summing to 51 s.", "Together these used 63 vCPU-minutes."]}}